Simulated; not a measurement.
{"formula": "PaUO4", "space_group": "I4_1/amd", "property": "Bader charges", "method": {"name": "r²SCAN+U (U = 1 eV on uranium), with Bader's analysis of the density", "program": "our DFT code", "known_error": "In our tests on over 100 crystals, our DFT code's and VASP's mean charges of an element differed by 0.01 e in the median, and by about 0.3 e at most, in perchlorates, where our DFT code's match a calculation with all the electrons."}, "notes": ["A Bader charge is not an oxidation state: in a salt it's usually smaller, and in an alloy it also counts how the atoms share the space.", "Our own script averages the atoms' charges, and gives any maximum of the density on a bond between two like atoms of a non-metal or metalloid to those atoms.", "The values leave out spin–orbit coupling.", "The remaining notes are on the crystal's structure and ground state.", "Few compounds of Pa have been made, so a missing competing phase is likelier than usual.", "A partly filled 5f shell has several states in r²SCAN, and a calculation can end in one that is up to 0.1 eV per atom above the lowest, with another gap and another ranking of the magnetic orders.", "The ground state's moments on protactinium and uranium are the spins alone, without the orbital moments that spin–orbit coupling brings. The real moments on protactinium and uranium, and their order, may be quite different, or they may vanish.", "r²SCAN puts the filled 5f levels of protactinium too high and the empty ones too low, so the real gap may be much wider than r²SCAN's, as it was by 1.5 to 2 eV in our tests of three dioxides.", "With spin–orbit coupling a gap in r²SCAN+U is usually too narrow, so it needn't be nearer the real one than the gap without.", "r²SCAN+U can choose the wrong magnetic order, or give one to a crystal that really has none."], "caution": "The crystal's structure or ground state is in some doubt; see the notes after the results.", "structure": {"origin_choice": 2, "cell": {"a": 5.485, "c": 10.937}, "sites": [["Pa", "4a", 0, 0.75, 0.125], ["U", "4b", 0, 0.25, 0.375], ["O", "16f", 0.2368, 0, 0]], "relaxed_in": "r²SCAN+U (U = 1 eV on uranium)", "starting_structure": "a calculated one from the Alexandria database"}, "values": {"mean_charges_e": {"Pa": 2.87, "U": 2.4, "O": -1.32}, "mean_basin_volumes_Å3": {"Pa": 15.6, "U": 17.1, "O": 12.4}}, "ground_state": {"method": "r²SCAN+U", "program": "our DFT code", "energy_above_hull_meV_per_atom": 0, "magnetic_order": "ferromagnetic"}, "notes_on_the_results": {"notes": ["The remaining notes are on the crystal's structure and ground state.", "An order of the f orbitals shifts atoms by up to 0.03 Å, which is averaged out in the structure that is given."]}, "run_times": {"this_property": ["Our DFT code, r²SCAN+U single point with Bader charges (12 atoms, 768 k-points, spin-polarised): 1.8 min on 16 vCPUs (Intel Xeon)."]}}